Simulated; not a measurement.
{"formula": "NiP3O9", "space_group": "P-1", "property": "electric field gradients and quadrupole couplings", "method": {"name": "r²SCAN+U (U = 2.4 eV on Ni)", "program": "our DFT code", "known_error": "In our tests on 74 crystals, none a known magnet or with a U, 83 quadrupole couplings lay typically 10% from the measured ones, but small ones can be far off, and in four salts with nearly degenerate d orbitals Fe's Mössbauer splittings were mostly 1.6 to 3 times too large."}, "notes": ["The gradients are for atoms at rest. Vzz is the tensor's principal value of largest size. A coupling is the size of eQVzz/h, for the isotope's tabulated quadrupole moment Q (Stone, IAEA, INDC(NDS)-0833, 2021). A site's number counts its element's sites in the structure's order.", "The gradient at Ni is less sure than the known error says. In our repeats of gradients over 0.3 × 10²¹ V/m² that passed our other checks, our DFT code's and VASP's sizes differed by over a quarter at 17 of 48 sites of Ni and 12 of 44 of Ir, against 4% of all others.", "The gradients are those of the magnetic state, whose order, uneven filling of the orbitals or slight distortion can give a site a gradient or an asymmetry that the structure's symmetry forbids. Where it makes a site's atoms differ, the largest is given. An NQR line leaves out the hyperfine field of that order, which would split it.", "The remaining notes are on the crystal's structure and ground state.", "In our tests on oxides, the gap in r²SCAN with a U missed measured ones by 0.5 eV on average, and was about as often too wide as too narrow.", "r²SCAN+U can choose the wrong magnetic order, or give one to a crystal that really has none."], "caution": "Some of these results are doubtful; see the notes after them.", "structure": {"cell": {"a": 6.505, "b": 6.957, "c": 7.311, "alpha": 75.08, "beta": 86.63, "gamma": 88.52}, "sites": [["Ni", "2i", 0.1362, 0.0878, 0.1348], ["P", "2i", 0.1272, 0.7614, 0.5449], ["P", "2i", 0.3098, 0.3866, 0.7579], ["P", "2i", 0.3548, 0.9676, 0.7777], ["O", "2i", 0.0575, 0.2415, 0.3263], ["O", "2i", 0.1123, 0.8282, 0.3367], ["O", "2i", 0.1579, 0.3405, 0.9264], ["O", "2i", 0.1739, 0.9318, 0.9207], ["O", "2i", 0.2228, 0.5378, 0.5805], ["O", "2i", 0.3106, 0.8802, 0.6042], ["O", "2i", 0.3565, 0.2032, 0.6725], ["O", "2i", 0.4399, 0.0968, 0.156], ["O", "2i", 0.4981, 0.535, 0.182]], "relaxed_in": "r²SCAN+U (U = 2.4 eV on Ni)", "starting_structure": "a calculated one from the Alexandria database"}, "values": {"sites": {"Ni": {"Vzz_1e21_V_per_m2": 2.13, "asymmetry": 0.93, "isotope": "61Ni", "quadrupole_coupling_size_MHz": 8.34, "highest_NQR_line_MHz": 4.73}, "P1": {"Vzz_1e21_V_per_m2": -8.87, "asymmetry": 0.54}, "P2": {"Vzz_1e21_V_per_m2": -4.4, "asymmetry": 0.63}, "P3": {"Vzz_1e21_V_per_m2": -7.54, "asymmetry": 0.38}, "O1": {"Vzz_1e21_V_per_m2": 8.99, "asymmetry": 0.27, "Vzz_axis": "towards a neighbouring P", "isotope": "17O", "quadrupole_coupling_size_MHz": 5.56, "highest_NQR_line_MHz": 1.65}, "O2": {"Vzz_1e21_V_per_m2": 9.4, "asymmetry": 0.26, "Vzz_axis": "towards a neighbouring P", "isotope": "17O", "quadrupole_coupling_size_MHz": 5.82, "highest_NQR_line_MHz": 1.72}, "O3": {"Vzz_1e21_V_per_m2": -8.34, "asymmetry": 0.66, "Vzz_axis": "at 80° to its shortest bond (to P)", "isotope": "17O", "quadrupole_coupling_size_MHz": 5.16, "highest_NQR_line_MHz": 1.44}, "O4": {"Vzz_1e21_V_per_m2": 9.08, "asymmetry": 0.62, "Vzz_axis": "towards a neighbouring P", "isotope": "17O", "quadrupole_coupling_size_MHz": 5.62, "highest_NQR_line_MHz": 1.58}, "O5": {"Vzz_1e21_V_per_m2": 13.2, "asymmetry": 0.27, "Vzz_axis": "at 24° to its shortest bond (to P)", "isotope": "17O", "quadrupole_coupling_size_MHz": 8.19, "highest_NQR_line_MHz": 2.42}, "O6": {"Vzz_1e21_V_per_m2": 14.1, "asymmetry": 0.27, "Vzz_axis": "at 21° to its shortest bond (to P)", "isotope": "17O", "quadrupole_coupling_size_MHz": 8.75, "highest_NQR_line_MHz": 2.59}, "O7": {"Vzz_1e21_V_per_m2": 13.3, "asymmetry": 0.44, "Vzz_axis": "at 25° to its shortest bond (to P)", "isotope": "17O", "quadrupole_coupling_size_MHz": 8.25, "highest_NQR_line_MHz": 2.39}, "O8": {"Vzz_1e21_V_per_m2": 10.1, "asymmetry": 0.09, "Vzz_axis": "towards a neighbouring P", "isotope": "17O", "quadrupole_coupling_size_MHz": 6.25, "highest_NQR_line_MHz": 1.87}, "O9": {"Vzz_1e21_V_per_m2": -13.1, "asymmetry": 0.86, "Vzz_axis": "at 90° to its shortest bond (to P)", "isotope": "17O", "quadrupole_coupling_size_MHz": 8.1, "highest_NQR_line_MHz": 2.19}}}, "ground_state": {"method": "r²SCAN+U", "program": "our DFT code", "energy_above_hull_meV_per_atom": 90, "magnetic_order": "antiferromagnetic"}, "notes_on_the_results": {"notes": ["By Löwdin's projections, O5's p orbital along the axis of Vzz holds 1.48 electrons, and the two across it 1.80 each on average; O6's p orbital along the axis of Vzz holds 1.48 electrons, and the two across it 1.81 each on average; O7's p orbital along the axis of Vzz holds 1.48 electrons, and the two across it 1.80 each on average. These counts move charge from anions to cations, so they compare only between sites with like neighbours, and to about 0.03 electron. In our tests such counts followed large changes of a gradient, but not always those of about 10%.", "Where the asymmetry is near 1, Vzz's sign and axis say little.", "The remaining notes are on the crystal's structure and ground state.", "Another structure of this formula, one from the Materials Project in space group P1, lies 29 meV per atom below the crystal."]}, "run_times": {"this_property": ["Our DFT code, r²SCAN+U single point with electric field gradients (52 atoms, 80 k-points, spin-polarised): 1.9 min on 16 vCPUs (AMD EPYC).", "Our DFT code, r²SCAN+U single point (52 atoms, 80 k-points, spin-polarised): 3.4 min on 16 vCPUs (AMD EPYC).", "Together these used 83 vCPU-minutes."]}}